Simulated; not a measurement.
{"formula": "Cs3ZrF7", "space_group": "Cm", "property": "relaxed structure and formation energy", "method": {"name": "r²SCAN", "program": "dft", "known_error": "On oxides and halides in our tests, it missed measured formation enthalpies by 0.07 eV per atom and volumes by 1% on average. Its competing phases and elements may have used any of our builds. Put on one zero, their energies agreed within 0.13 meV per atom in nine of ten, but about one magnetic run in fifty ended in another state."}, "notes": ["A learned potential took the relaxation's first steps, and DFT finished it. No distortion of lower symmetry was looked for, except any that an order of spins or orbitals brings, so the crystal may be unstable against one.", "The hull is built from a list of measured and predicted phases of these elements, in the same method. Most of those were relaxed by a learned potential and then loosely by DFT, which in a few left the potential's cell as it was.", "In our tests the cohesive energies of 22 transition metals missed by 0.4 eV per atom on average, and a compound carries its elements' errors in proportion.", "A label such as Cs1 counts that element's sites, in the structure's order.", "The formation energy is relative to bcc Cs, ω-Zr (lower in r²SCAN than its usual form) and F₂ molecules.", "The gap of a halide in r²SCAN is typically 25 to 35% too narrow, by our tests."], "structure": {"cell": {"a": 9.739, "b": 9.192, "c": 7.174, "beta": 131.11}, "sites": [["Cs", "2a", 0, 0, 0], ["Cs", "4b", 0.0069, 0.2595, 0.5428], ["Zr", "2a", 0.54, 0, 0.0859], ["F", "2a", 0.3715, 0, 0.164], ["F", "2a", 0.7038, 0, 1.0018], ["F", "2a", 0.7894, 0, 0.4603], ["F", "4b", 0.1, 0.2862, 0.2191], ["F", "4b", 0.3664, 0.1358, 0.7836]], "relaxed_in": "r²SCAN", "before_relaxation": {"source": "a calculated one from the Alexandria database", "space_group": "Cm", "cell": {"a": 9.704, "b": 9.279, "c": 7.288, "beta": 129.29}, "sites": [["Cs", "2a", 0, 0, 0], ["Cs", "4b", 0.0061, 0.2604, 0.5501], ["Zr", "2a", 0.5427, 0, 0.098], ["F", "2a", 0.3799, 0, 0.192], ["F", "2a", 0.7016, 0, 0.9999], ["F", "2a", 0.7902, 0, 0.4596], ["F", "4b", 0.1039, 0.2845, 0.2271], ["F", "4b", 0.3679, 0.1366, 0.8066]]}}, "values": {"formation_energy_eV_per_atom": -3.535, "energy_above_hull_meV_per_atom": 7, "cohesive_energy_eV_per_atom": 4.8, "band_gap_eV": 6.38, "gap_is_direct": false, "least_direct_gap_eV": 6.46, "density_g_per_cm3": 4.28, "volume_Å3_per_atom": 21.99, "magnetic_order": "none", "dimensions_of_bonding": 3, "is_polar": true, "nearest_neighbours_Å": {"Zr–F": 2.04, "Cs–F": 2.89}, "neighbours": {"Cs1": "7 F (5 at 2.89 to 2.98 and 2 at 3.56 Å)", "Cs2": "7 F at 2.93 to 3.33 Å [2 more F at 3.79 to 3.87 Å]", "Zr": "7 F at 2.04 to 2.13 Å [ZrF₇ pentagonal bipyramid]", "F1, F3 and F4": "1 Zr at 2.05 to 2.13 Å and 3 Cs at 2.89 to 3.05 Å", "F2": "1 Zr at 2.04 Å and 3 Cs (1 at 2.89 and 2 at 3.33 Å)", "F5": "1 Zr at 2.07 Å and 3 Cs (1 at 2.93, 1 at 2.98 and 1 at 3.56 Å)"}, "lowest_mixture_of_other_formulas": [{"formula": "Cs2ZrF6", "space_group": "P-3m1", "share_of_atoms": 0.818, "formation_energy_eV_per_atom": -3.694, "structure_is_from": "the Materials Project"}, {"formula": "CsF", "space_group": "Fm-3m", "share_of_atoms": 0.182, "formation_energy_eV_per_atom": -2.856, "structure_is_from": "the Materials Project"}], "energy_above_that_mixture_meV_per_atom": 7}, "measured": ["Measured on Cs3ZrF7 (face-centered cubic, Fm-3m): density 4.53 g/cm³ (X-ray density)."], "notes_on_the_results": {"notes": ["Another structure of this formula, one built by analogy with a form of Cs₃TiF₇, in space group P4/mbm, lies 3 meV per atom above the crystal, which counts as a tie, and its volume is about 2% smaller.", "No moments survive from a start with parallel spins.", "The band gap is indirect, from the zone-boundary point k = (0, 1, 0) to Γ. The least direct gap lies at Γ. Here k is in the reciprocal axes of the conventional cell."]}, "run_times": {"relaxation_and_ground_state": ["The learned potential PET-MAD, first guess at the structure, which DFT may not use (11 atoms): 14 s on 4 vCPUs (AMD EPYC).", "r²SCAN single point, 2 runs (11 atoms): 19 s (36 k-points, spin-polarised) and 31 s (160 k-points) on 4 vCPUs (Intel Xeon).", "r²SCAN relaxation (11 atoms, 36 k-points, 7 steps): 42 s on 4 vCPUs (Intel Xeon).", "r²SCAN single point with band energies, 2 runs (11 atoms, 45 k-points): 14 s (bands at 10 k-points) and 31 s (bands at 68 k-points) on 4 vCPUs (Intel Xeon).", "Together these used 10 vCPU-minutes."]}}